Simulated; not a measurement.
{"formula": "RbTl2PaCl8", "space_group": "P2/m", "property": "refractive index and optical absorption", "method": {"name": "r²SCAN+rVV10 by independent particles, moved to HSE06's gap, without excitons, local fields, phonons or spin–orbit coupling", "program": "dft", "known_error": "In our tests on 54 crystals with direct gaps over 1.2 eV, it missed the refractive index measured below the gap by 3% on average, while Abbe numbers were about a quarter too high, and absorption near the edge was often only half the measured."}, "notes": ["If p, d or f levels of Tl and Pa form a band edge, spin–orbit coupling mixes them, which can brighten a weak or forbidden transition, though not one that parity forbids, and can shrink the spread between polarisations. r²SCAN+rVV10 misplaces the f levels of Pa, so the transitions from or to them are unreliable.", "The onsets share the error of HSE06's gap. In our three tests on gaps that end in an empty f level, HSE06 without spin–orbit coupling lay 0 to 1.1 eV above the measured optical gap.", "In our tests on five halides of Tl or Pb, HSE06's gap with the coupling was 0.4 to 1.0 eV narrower than the measured one.", "Coordinates of k are in the reciprocal axes of the conventional cell.", "The remaining notes are on the crystal's structure and ground state.", "Few compounds of Pa have been made, so a missing competing phase is likelier than usual.", "Where empty 5f levels set the gap, that in r²SCAN+rVV10 can be far narrower than a hybrid functional's, and we haven't tested it against measurement.", "With spin–orbit coupling a gap in r²SCAN+rVV10 is usually too narrow, so it needn't be nearer the real one than the gap without."], "caution": "Some of these results are doubtful; see the notes after them.", "values": {"refractive_index_at_long_wavelengths": 1.85, "electronic_permittivity": 3.41, "refractive_index_at_589_nm": 1.92, "refractive_index_at_589_nm_by_polarisation": {"at 11° from a": 1.86, "at 27° from c": 1.94, "along b": 1.96}, "birefringence_at_long_wavelengths": 0.082, "birefringence_at_589_nm": 0.105, "abbe_number": null, "onset_of_direct_absorption_at_1_per_μm_eV": 2.73, "onset_above_band_gap_eV": 0.3, "onset_of_direct_absorption_at_10_per_μm_eV": 3.16, "direct_absorption_at_589_nm_per_μm": 0, "efficiency_of_an_ideal_solar_cell_0.5_μm_thick_by_direct_absorption_percent": 7.6}, "structure": {"cell": {"a": 5.78, "b": 9.752, "c": 7.321, "beta": 105.94}, "sites": [["Rb", "1a", 0, 0, 0], ["Tl", "2l", 0.5, 0.223, 0.5], ["Pa", "1b", 0, 0.5, 0], ["Cl", "2m", 0.5686, 0, 0.2595], ["Cl", "2n", 0.428, 0.5, 0.2106], ["Cl", "4o", 0.069, 0.3071, 0.7808]], "relaxed_in": "r²SCAN+rVV10", "starting_structure": "a calculated one from the Alexandria database"}, "ground_state": {"method": "r²SCAN+rVV10", "program": "dft", "energy_above_hull_meV_per_atom": 74, "magnetic_order": "none"}, "notes_on_the_results": {"notes": ["Every transition is moved up by 1.06 eV, which makes the least direct gap 2.44 eV, as in HSE06. That is also its band gap, to within 0.02 eV.", "The transition across r²SCAN+rVV10's least direct gap, at the zone-boundary point k = (0.5, 0, −0.5), is forbidden or nearly so: its Kane energy 2|p|²/m is under 0.01 eV. The first transition at that point whose mean Kane energy is 1 eV or more lies 2.80 eV higher.", "Some polarisation reaches 1 per μm at 2.68 eV, and at 2.81 eV all of them do, a spread of 0.13 eV. The first polarisation lies at 35° from c and the last at 10° from a, 28° apart.", "Up to 9 eV, the mean ε₂, smoothed by 0.1 eV, has peaks of 0.73 at 3.2 eV, 1.9 at 4.5 eV, 1.8 at 5.0 eV and 5.1 at 7.8 eV.", "The mean index rises by 0.0822 from 656 to 486 nm, for an Abbe number of 11.2, which doesn't count, since the crystal absorbs at or near those wavelengths.", "Sunlight (AM1.5G) offers 7.1 mA/cm² above the band gap of 2.43 eV, of which a film 500 nm thick on a mirror, with no reflection at its front, absorbs 3.9. With only the radiative loss of a perfect absorber with that gap, a film's efficiency would be 7.6%.", "Spin–orbit coupling, which is left out, narrows the least direct gap by 0.13 eV, and may move the onsets by as much.", "The remaining notes are on the crystal's structure and ground state.", "The crystal's relaxation moved far from the starting structure.", "The crystal's strongest bonds, judged by their lengths, formed layers before its relaxation, and now form a three-dimensional network."]}, "run_times": {"this_property": ["HSE06 single point with band energies (12 atoms, 40 k-points, bands at 6 k-points): 1.8 min on 32 vCPUs (Intel Xeon).", "r²SCAN+rVV10 single point with independent-particle optics (12 atoms, 40 k-points, 133 bands, k·p interpolation between the k-points): 83 s on 4 vCPUs (Intel Xeon).", "r²SCAN+rVV10 single point with independent-particle optics (12 atoms, 40 k-points, 1 k-point for the optics, 32 empty bands): 42 s on 4 vCPUs (Intel Xeon).", "Together these used 66 vCPU-minutes."]}}